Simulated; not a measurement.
{"formula": "BaSr2CaPt", "space_group": "P4/mmm", "property": "relaxed structure and formation energy", "method": {"name": "r²SCAN", "program": "our DFT code", "known_error": "On alloys and other crystals with few anions or none in our tests, it missed measured formation enthalpies by 0.05 eV per atom and volumes by 1.5% on average. Its competing phases and elements may have used any of our builds. Put on one zero, their energies agreed within 0.13 meV per atom in nine of ten, but about one magnetic run in fifty ended in another state."}, "notes": ["A learned potential took the relaxation's first steps, and DFT finished it. No distortion of lower symmetry was looked for, except any that an order of spins or orbitals brings, so the crystal may be unstable against one.", "The values with spin–orbit coupling rest on a further run, with no atom moved. All the others leave it out. In our tests on six compounds, our DFT code and VASP differed by 0.01 eV per atom on average in the coupling's effect on the formation energy.", "The hull is built from a list of measured and predicted phases of these elements, in the same method. Most of those were relaxed by a learned potential and then loosely by DFT, which in a few left the potential's cell as it was.", "In our tests the cohesive energies of 22 transition metals missed by 0.4 eV per atom on average, and a compound carries its elements' errors in proportion.", "The states at the Fermi level are averaged over about 0.1 eV.", "The formation energy is relative to bcc Ba, fcc Sr (ferromagnetic in r²SCAN, unlike the real metal; the moments lower that metal by about 8 meV per Sr atom), fcc Ca and fcc Pt.", "Our list of phases has no other structure of this formula, so none was compared."], "values": {"formation_energy_eV_per_atom": -0.427, "energy_above_hull_meV_per_atom": 67, "cohesive_energy_eV_per_atom": 3.11, "band_gap_eV": 0.0, "states_at_fermi_level_per_eV_per_atom": 0.65, "unenhanced_sommerfeld_coefficient_mJ_per_K2_per_mol_of_atoms": 1.54, "density_g_per_cm3": 4.02, "volume_Å3_per_atom": 45.24, "magnetic_order": "none", "formation_energy_with_spin_orbit_eV_per_atom": -0.397, "band_gap_with_spin_orbit_eV": 0.0, "states_at_fermi_level_with_spin_orbit_per_eV_per_atom": 0.67, "dimensions_of_bonding": 3, "is_polar": false, "nearest_neighbours_Å": {"Sr–Pt": 3.02, "Ba–Pt": 3.1, "Ba–Ca": 4.27}, "neighbours": {"Ba": "2 Pt at 3.10 Å (180° apart) and 4 Ca at 4.27 Å", "Sr": "2 Pt at 3.02 Å (180° apart), 4 Sr at 4.27 Å, 4 Ba at 4.33 Å and 4 Ca at 4.33 Å", "Ca": "4 Ba at 4.27 Å and 8 Sr at 4.33 Å [cuboctahedron]", "Pt": "4 Sr at 3.02 Å and 2 Ba at 3.10 Å"}, "lowest_mixture_of_other_formulas": [{"formula": "Sr6Pt", "space_group": "Pnma", "share_of_atoms": 0.457, "formation_energy_eV_per_atom": -0.349, "structure_is_from": "Alexandria"}, {"formula": "Ca7Pt3", "space_group": "Pnma", "share_of_atoms": 0.286, "formation_energy_eV_per_atom": -0.769, "structure_is_by_analogy": true}, {"formula": "Ba3Pt", "space_group": "R-3", "share_of_atoms": 0.196, "formation_energy_eV_per_atom": -0.579, "structure_is_from": "our own calculations"}, {"formula": "Ba13Sr2", "space_group": "P-1", "share_of_atoms": 0.061, "formation_energy_eV_per_atom": -0.022, "structure_is_from": "Alexandria"}], "energy_above_that_mixture_meV_per_atom": 67}, "structure": {"cell": {"a": 6.045, "c": 6.191}, "sites": [["Ba", "1a", 0, 0, 0], ["Sr", "2e", 0, 0.5, 0.5], ["Ca", "1c", 0.5, 0.5, 0], ["Pt", "1b", 0, 0, 0.5]], "relaxed_in": "r²SCAN", "before_relaxation": {"source": "a calculated one from the Alexandria database", "space_group": "P4/mmm", "cell": {"a": 6.037, "c": 6.235}, "sites": [["Ba", "1a", 0, 0, 0], ["Sr", "2e", 0, 0.5, 0.5], ["Ca", "1c", 0.5, 0.5, 0], ["Pt", "1b", 0, 0, 0.5]]}}, "notes_on_the_results": {"notes": ["No lower state came from starting with parallel or opposed spins. The first, coarse run had moments, which died in the relaxation."]}, "run_times": {"relaxation_and_ground_state": ["The learned potential PET-MAD, first guess at the structure, which DFT may not use (5 atoms): 16 s on 4 vCPUs (AMD EPYC).", "Our DFT code, r²SCAN single point, 8 runs: from 6 s (5 atoms, 128 k-points, light settings) to 46 s (10 atoms, 64 k-points, spin-polarised, light settings) on 4 vCPUs (Intel Xeon), summing to 3.0 min.", "Our DFT code, r²SCAN relaxation, 3 runs (5 atoms): from 10 s (392 k-points, 3 steps) to 27 s (180 k-points, spin-polarised, 4 steps) on 16 vCPUs (Intel Xeon), summing to 48 s.", "Our DFT code, r²SCAN single point with band energies (5 atoms, 200 k-points, bands at 113 k-points): 22 s on 4 vCPUs (Intel Xeon).", "Our DFT code, r²SCAN single point with density of states (5 atoms, 5×5×5 k-mesh, 10×10×10 k-mesh for the density of states): 11 s on 4 vCPUs (Intel Xeon).", "Our DFT code, r²SCAN+SOC single point with density of states (5 atoms, 5×5×5 k-mesh, 10×10×10 k-mesh for the density of states): 13 s on 16 vCPUs (Intel Xeon).", "Together these used 32 vCPU-minutes."]}}